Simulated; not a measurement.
{"formula": "Ba3Ce2ThAs6", "space_group": "C2/m", "property": "orbital make-up of the electronic states", "method": {"name": "r²SCAN+rVV10, with Löwdin's projections of the states", "program": "our DFT code", "known_error": "In our tests on 61 crystals, our DFT code and VASP agreed within 0.05 eV on a centre and 1 point on a share nine times in ten, but another choice of orbitals often changes a share by 10 to 60% of itself, and typically moves a centre by 0.1 eV, or by 0.3 for an early metal's d and 0.7 for a metal's p."}, "notes": ["Our DFT code projects the states on free atoms' orbitals, made orthogonal by Löwdin's method, and our own script averages over energy, so counts and shares are approximate.", "A shell's centre is the mean energy of the middle 80% of its filled states, over all its element's atoms, and its marks are the means around their 10% and 90% points. Its count includes its share of the bonds, so a formally empty shell has one too.", "Energies are from the valence-band top, and states are counted down to −12 eV, or −17 for Ba 5p, Ce 5d, Th 6d, As 4s and As 4p. A shell may have gaps between its marks, so its centre is a mean and needn't be a level. Weight in a distant band can pull a mark far out, and the centre too.", "The shares of the highest filled and the lowest empty state are means over any states that are degenerate with them. Those within 0.3 eV can differ, since a flatter band nearby can outweigh that state.", "In reality the 5f states of Th are much changed by spin–orbit coupling and by correlation, which are left out, so their figures are only a rough guide.", "The rest of the states lies in shells that aren't named, such as most elements' outer s, or in no orbital, as between the atoms. Most metals' empty p shells aren't projected on, so their neighbours' counts and shares take in part of that weight.", "The empty d shell of Ba is projected on for the shares, and not for the counts.", "The d shells of Ba, Ce and Th are wide enough to take in part of the neighbours' states, so their weight in the filled states can be too high.", "The f shell of Th is empty in the free atom, so its count is mixed in from other states, and its weight in the filled states depends much on the projection.", "The remaining notes are on the crystal's structure and ground state.", "r²SCAN leaves the 4f electron of trivalent Ce at the Fermi level, which can make an insulator a metal. A partly filled 4f shell has several states in r²SCAN, and a calculation can end in one that is up to 0.1 eV per atom above the lowest."], "caution": "The crystal's structure or ground state is in some doubt; see the notes after the results.", "structure": {"cell": {"a": 7.597, "b": 13.159, "c": 7.869, "beta": 108.78}, "sites": [["Ba", "2a", 0, 0, 0], ["Ba", "4g", 0, 0.3338, 0], ["Ce", "4h", 0, 0.1667, 0.5], ["Th", "2d", 0, 0.5, 0.5], ["As", "4i", 0.2327, 0, 0.7088], ["As", "8j", 0.2382, 0.3316, 0.7092]], "relaxed_in": "r²SCAN+rVV10", "starting_structure": "a calculated one from the Alexandria database"}, "values": {"filled_shells": {"Ba 5p": {"electrons_per_atom": 6.0, "centre_eV": -12.71, "lower_mark_eV": -13.0, "upper_mark_eV": -12.0}, "Ce 5d": {"electrons_per_atom": 2.2, "centre_eV": null, "lower_mark_eV": null, "upper_mark_eV": -0.7}, "Ce 4f": {"electrons_per_atom": 1.0, "centre_eV": -0.45, "lower_mark_eV": -1.2, "upper_mark_eV": -0.2}, "Th 6d": {"electrons_per_atom": 2.5, "centre_eV": null, "lower_mark_eV": null, "upper_mark_eV": -0.8}, "Th 5f": {"electrons_per_atom": 0.5, "centre_eV": -0.68, "lower_mark_eV": -3.7, "upper_mark_eV": -0.2}, "As 4s": {"electrons_per_atom": 1.6, "centre_eV": -9.13, "lower_mark_eV": -9.8, "upper_mark_eV": -8.7}, "As 4p": {"electrons_per_atom": 4.1, "centre_eV": -1.15, "lower_mark_eV": -2.2, "upper_mark_eV": -0.3}}, "shares_within_0.3_eV_of_the_valence_band_top_percent": {"As 4p": 60, "Ce 4f": 22, "Ba 5d": 7, "Th 5f": 4, "Ce 5d": 3, "Th 6d": 1, "the rest": 3}, "shares_within_0.3_eV_of_the_conduction_band_bottom_percent": {"Ce 4f": 93, "Ba 5d": 3, "Ce 5d": 1, "As 4p": 1, "Th 6d": 1}, "shares_of_the_highest_filled_state_percent": {"As 4p": 51, "Ce 4f": 43, "Th 5f": 5, "the rest": 1}, "shares_of_the_lowest_empty_state_percent": {"Ce 4f": 86, "Ba 5d": 7, "Ce 5d": 3, "Th 6d": 3, "the rest": 1}}, "ground_state": {"method": "r²SCAN+rVV10", "program": "our DFT code", "energy_above_hull_meV_per_atom": 18, "magnetic_order": "none"}, "notes_on_the_results": {"notes": ["Part of Ce 5d lies far down, among the s bands, which pull its lower mark down to −8.7 eV, and can pull its centre too, which comes out at −2.07 eV, so neither is given as a value.", "Part of Th 6d lies far down, among the s bands, which pull its lower mark down to −9.0 eV, and can pull its centre too, which comes out at −2.23 eV, so neither is given as a value.", "The highest energy at which Ba 5p holds most of the states is −12.48 eV, and the next band begins 2.45 eV above that.", "These states are calculated without spin–orbit coupling, which would split Ba 5p, Ce 4f, Th 5f and Th 6d.", "The remaining notes are on the crystal's structure and ground state.", "At its size, the gap in r²SCAN+rVV10 is typically 20 to 40% too narrow, by our tests, and can be under half the real one.", "Its Ce comes out tetravalent, with no moment, which is doubtful in a compound without N, O, F or Cl: in our tests Ce was trivalent in all 30 such compounds that had a gap and a measured structure, though most of their formulas ask for that. So the real crystal, if it exists, may have moments on Ce, and then a narrower gap or none, whatever the method's usual error."]}, "run_times": {"this_property": ["Our DFT code, r²SCAN+rVV10 single point with density of states, 2 runs (12 atoms, 100 k-points, 648-point k-mesh for the density of states): 95 s to 1.9 min each on 16 vCPUs (Intel Xeon).", "Of these, the runs added for the analysis of the shells (methods run: r²SCAN+rVV10) used 25 vCPU-minutes.", "Of these, the runs added for the analysis of the band edges (methods run: r²SCAN+rVV10) used 31 vCPU-minutes.", "A calculation may also rest on runs that weren't added for it."]}}